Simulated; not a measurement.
{"formula": "MgBeSe2", "space_group": "I-42d", "property": "phonon spectrum", "method": {"name": "harmonic phonons by finite displacements in r²SCAN", "program": "The DFT code for the forces and phonopy 4.13 for the interpolation, with our own scripts for the force constants and sums", "known_error": "In our tests of r²SCAN on insulators without moments, the highest optical frequency at Γ, without any longitudinal shift, was typically 1.3% from the measured one (91 crystals) and the entropy at 298 K 1.2% (62), with nine in ten within about 6 and 4%, but one soft polar mode was 30% too low."}, "notes": ["The force constants are from frozen waves at 4 distinct wavevectors, on a superlattice that is at least 11 Å across.", "The LO–TO splitting is from Born charges and ε∞ found by perturbation theory with r²SCAN.", "The optical frequencies at Γ are without the shift of the longitudinal modes.", "The sums over the modes are given whether or not the crystal survives to each temperature, and leave out anharmonicity and thermal expansion.", "An instability between the calculated wavevectors could be missed, as could a weak one to a uniform strain.", "The Debye temperature is that of a Debye spectrum with the same mean frequency, and can lie far from the usual one, which rests on the sound waves.", "The dispersion's lines are in the reciprocal axes of the conventional cell, and run from Γ up to the wave that doubles the primitive cell. A point with * is interpolated, which is least sure for the lowest branches, and can make a real mode imaginary. At ζ = 0 the longitudinal modes have their shift for that direction.", "Wavevectors q are in the reciprocal axes of the conventional cell.", "The remaining notes are on the crystal's structure and ground state.", "The gap in r²SCAN is typically 20 to 30% too narrow, by our tests."], "values": {"has_imaginary_modes": false, "highest_frequency_cm-1": 513, "optical_frequencies_at_gamma_cm-1": [100, 100, 137, 141, 148, 148, 173, 178, 196, 263, 282, 289, 289, 292, 292, 418, 418, 422, 471, 471, 498], "highest_longitudinal_frequency_at_gamma_cm-1": 510, "frequencies_at_zone_boundary_cm-1": {"q = (1/2, 1/2, 0)": [72, 72, 76, 76, 94, 94, 130, 130, 166, 166, 195, 195, 272, 272, 295, 295, 301, 301, 427, 427, 465, 465, 491, 491], "q = (1/2, 0, 1/2)": [73, 76, 94, 95, 113, 122, 139, 148, 148, 155, 161, 190, 262, 271, 288, 292, 301, 317, 411, 426, 460, 469, 473, 508], "q = (0, 0, 1)": [73, 73, 90, 90, 108, 108, 122, 122, 138, 138, 197, 197, 278, 278, 280, 280, 303, 303, 403, 403, 491, 491, 513, 513]}, "dispersion_cm-1": {"(ζ, 0, 0)": {"ζ = 0": [0, 0, 0, 100, 100, 137, 141, 148, 150, 173, 178, 196, 263, 282, 289, 289, 292, 319, 418, 422, 431, 471, 498, 510], "ζ = 1/4*": [43, 47, 71, 99, 100, 131, 134, 146, 148, 167, 179, 192, 260, 277, 290, 294, 294, 319, 416, 421, 439, 472, 487, 509], "ζ = 1/2*": [69, 82, 86, 95, 126, 127, 131, 139, 141, 156, 172, 185, 262, 271, 289, 293, 300, 319, 411, 427, 457, 465, 477, 509], "ζ = 3/4*": [75, 83, 88, 98, 103, 118, 119, 129, 147, 152, 181, 189, 270, 274, 283, 288, 303, 312, 406, 419, 474, 476, 499, 512], "ζ = 1": [73, 73, 90, 90, 108, 108, 122, 122, 138, 138, 197, 197, 278, 278, 280, 280, 303, 303, 403, 403, 491, 491, 513, 513]}, "(ζ, ζ, 0)": {"ζ = 0": [0, 0, 0, 100, 100, 137, 141, 148, 150, 173, 178, 196, 263, 282, 289, 289, 292, 319, 418, 422, 431, 471, 498, 510], "ζ = 1/8*": [30, 35, 51, 97, 104, 132, 136, 147, 148, 171, 180, 194, 262, 278, 290, 291, 295, 318, 418, 421, 435, 473, 492, 507], "ζ = 1/4*": [54, 69, 83, 96, 100, 123, 124, 130, 149, 172, 187, 191, 262, 274, 291, 293, 299, 314, 418, 424, 445, 476, 485, 499], "ζ = 3/8*": [72, 75, 82, 86, 96, 107, 113, 142, 147, 174, 192, 194, 267, 273, 293, 294, 301, 306, 421, 430, 456, 472, 488, 491], "ζ = 1/2": [72, 72, 76, 76, 94, 94, 130, 130, 166, 166, 195, 195, 272, 272, 295, 295, 301, 301, 427, 427, 465, 465, 491, 491]}, "(0, 0, ζ)": {"ζ = 0": [0, 0, 0, 100, 100, 139, 141, 148, 148, 173, 178, 196, 280, 282, 289, 289, 292, 292, 418, 418, 471, 471, 489, 498], "ζ = 1/4*": [23, 23, 36, 99, 99, 135, 136, 145, 145, 175, 181, 194, 280, 282, 285, 285, 296, 296, 414, 414, 479, 479, 489, 497], "ζ = 1/2*": [46, 46, 70, 96, 96, 125, 128, 137, 137, 173, 188, 192, 279, 280, 282, 282, 300, 300, 409, 409, 489, 494, 494, 496], "ζ = 3/4*": [65, 65, 92, 92, 97, 115, 124, 127, 127, 158, 194, 196, 278, 279, 280, 280, 302, 302, 404, 404, 490, 493, 508, 508], "ζ = 1": [73, 73, 90, 90, 108, 108, 122, 122, 138, 138, 197, 197, 278, 278, 280, 280, 303, 303, 403, 403, 491, 491, 513, 513]}}, "density_of_states": {"bin_width_cm-1": 40, "percent_of_modes": [1, 8, 16, 13, 13, 0, 8, 17, 0, 0, 8, 8, 9]}, "mean_frequency_cm-1": 249, "mean_frequency_by_element_cm-1": {"Mg": 255, "Be": 439, "Se": 151}, "debye_temperature_of_the_mean_frequency_K": 477, "widest_gap_cm-1": 83, "branch_groups": [{"branches": 12, "range_cm-1": [0, 197], "kinetic_energy_percent": {"Se": 87, "Mg": 10}}, {"branches": 6, "range_cm-1": [260, 320], "kinetic_energy_percent": {"Mg": 77, "Se": 21}}, {"branches": 6, "range_cm-1": [403, 513], "kinetic_energy_percent": {"Be": 93}}], "zero_point_energy_meV_per_atom": 46.3, "vibrational_free_energy_meV_per_atom": {"50 K": 46, "100 K": 43, "200 K": 29, "298 K": 5, "600 K": -107, "1000 K": -314}, "vibrational_entropy_J_per_K_mol_atoms": {"50 K": 2.5, "100 K": 8.3, "200 K": 18.9, "298 K": 27.0, "600 K": 43.1, "1000 K": 55.6}, "isochoric_heat_capacity_J_per_K_mol_atoms": {"50 K": 5.3, "100 K": 11.7, "200 K": 18.7, "298 K": 21.6, "600 K": 24.0, "1000 K": 24.6}, "isochoric_specific_heat_at_298_K_J_per_g_K": 0.451, "mean_on_site_force_constant_N_per_m": {"Mg": 103, "Be": 106, "Se": 136}, "rms_displacement_along_one_axis_at_298_K_Å": {"Mg": 0.108, "Be": 0.103, "Se": 0.092}, "rms_displacement_along_one_axis_at_0_K_Å": {"Mg": 0.059, "Be": 0.07, "Se": 0.042}, "rms_displacement_by_axis_at_298_K_Å": {"Mg": {"c": 0.115, "perpendicular to c": 0.104}, "Be": {"c": 0.103, "perpendicular to c": 0.103}, "Se": {"c": 0.095, "perpendicular to c": 0.09}}}, "structure": {"cell": {"a": 5.644, "c": 10.715}, "sites": [["Mg", "4a", 0, 0, 0], ["Be", "4b", 0, 0, 0.5], ["Se", "8d", 0.2962, 0.25, 0.125]], "relaxed_in": "r²SCAN", "starting_structure": "a calculated one from the Alexandria database"}, "ground_state": {"method": "r²SCAN", "program": "dft", "energy_above_hull_meV_per_atom": 44, "magnetic_order": "none"}, "notes_on_the_results": {"notes": ["The zone's boundary is listed only where a wave doubles the cell. The softest mode there has 79% of its kinetic energy on Se and 19% on Mg. Mg moves furthest."]}, "run_times": {"this_property": ["r²SCAN single point, 9 runs (8 atoms, 128 k-points): 13 to 25 s each on 4 vCPUs (AMD EPYC), summing to 3.0 min.", "r²SCAN single point, 23 runs (16 atoms, 64 k-points): 8 to 20 s each on 16 vCPUs (AMD EPYC), summing to 5.5 min.", "r²SCAN DFPT permittivity and Born charges with their ground state (8 atoms, 75 k-points, further k-points of its own for the field's response): 27 s on 4 vCPUs (AMD EPYC).", "phonopy, phonon spectrum and thermal properties from given force constants (8 atoms): 3 s on 4 vCPUs (AMD EPYC).", "phonopy, phonon density of states from given force constants (8 atoms): 2 s on 4 vCPUs (AMD EPYC).", "phonopy, phonon dispersion from given force constants (8 atoms): 2 s on 4 vCPUs (AMD EPYC).", "Together these used 1.7 vCPU-hours."]}}